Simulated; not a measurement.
{"formula": "Li2SrNiH8", "space_group": "P-3m1", "property": "spin–orbit splittings at the band edges", "method": {"name": "r²SCAN with spin–orbit coupling", "program": "dft", "known_error": "In our tests on 11 semiconductors with no atom heavier than tellurium, r²SCAN's split-off energies were typically 5% under the measured ones (in Carrier and Wei, arXiv:cond-mat/0403409), while its gaps are usually too narrow, and its spin splittings have had only one test against measurement (Sakano et al., arXiv:1205.3005)."}, "notes": ["The bands, and so the gap, were made self-consistent with spin–orbit coupling, with no atom moved.", "The crystal has an inversion, which with time reversal keeps every level twofold, so no band's spins are split."], "structure": {"cell": {"a": 4.39, "c": 6.684}, "sites": [["Li", "2d", "1/3", "2/3", 0.3743], ["Sr", "1a", 0, 0, 0], ["Ni", "1b", 0, 0, 0.5], ["H", "2d", "1/3", "2/3", 0.0982], ["H", "6i", 0.1579, 0.8421, 0.6299]], "relaxed_in": "r²SCAN", "starting_structure": "a calculated one from the Alexandria database"}, "values": {"r²SCAN_gap_without_the_coupling_eV": 0.71, "r²SCAN_gap_with_the_coupling_eV": 0.71, "valence_top_at": "Γ", "conduction_bottom_at": "M", "valence_spin_splitting_meV": 0, "valence_spin_splitting_coefficient_α_eV_Å": 0, "conduction_spin_splitting_meV": 0, "conduction_spin_splitting_coefficient_α_eV_Å": 0}, "ground_state": {"method": "r²SCAN", "program": "dft", "energy_above_hull_meV_per_atom": 14, "magnetic_order": "none"}, "notes_on_the_results": {"notes": ["Without the coupling, neither edge is a threefold level that lies clear of the other bands, so no split-off energy is given.", "The remaining notes are on the crystal's structure and ground state.", "At its size, the gap in r²SCAN is typically 20 to 40% too narrow, by our tests, and can be under half the real one."]}, "run_times": {"this_property": ["r²SCAN+SOC single point with band energies (12 atoms, 144 k-points, with a search for the band edges over many further k-points): 5 s on 16 vCPUs (Intel Xeon)."]}}